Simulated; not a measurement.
{"formula": "CoCrWO6", "space_group": "P4_2nm", "property": "Bader charges", "method": {"name": "r²SCAN+U (U = 2.3 eV on Co, 1 eV on Cr and 3 eV on W), with Bader's analysis of the density", "program": "our DFT code", "known_error": "In our tests on over 100 crystals, our DFT code's and VASP's mean charges of an element differed by 0.01 e in the median, and by about 0.3 e at most, in perchlorates, where our DFT code's match a calculation with all the electrons."}, "notes": ["A Bader charge is not an oxidation state: in a salt it's usually smaller, and in an alloy it also counts how the atoms share the space.", "Our own script averages the atoms' charges, and gives any maximum of the density on a bond between two like atoms of a non-metal or metalloid to those atoms.", "The values leave out spin–orbit coupling.", "The remaining notes are on the crystal's structure and ground state.", "In our tests on oxides, the gap in r²SCAN with a U missed measured ones by 0.5 eV on average, and was about as often too wide as too narrow.", "r²SCAN+U can choose the wrong magnetic order, or give one to a crystal that really has none."], "values": {"mean_charges_e": {"Co": 1.62, "Cr": 1.93, "W": 3.23, "O": -1.13}, "mean_basin_volumes_Å3": {"Co": 7.3, "Cr": 7.6, "W": 8.5, "O": 11.2}}, "structure": {"cell": {"a": 4.535, "c": 8.787}, "sites": [["Co", "2a", 0, 0, 0], ["Cr", "2a", 0, 0, 0.3312], ["W", "2a", 0, 0, 0.6637], ["O", "4c", 0.1922, 0.1922, 0.8307], ["O", "4c", 0.1971, 0.1971, 0.1628], ["O", "4c", 0.2006, 0.2006, 0.5061]], "relaxed_in": "r²SCAN+U (U = 2.3 eV on Co, 1 eV on Cr and 3 eV on W)", "starting_structure": "a calculated one from the Alexandria database"}, "ground_state": {"method": "r²SCAN+U", "program": "our DFT code", "energy_above_hull_meV_per_atom": 50, "magnetic_order": "antiferromagnetic"}, "run_times": {"this_property": ["Our DFT code, r²SCAN+U single point with Bader charges (18 atoms, 192 k-points, spin-polarised): 76 s on 16 vCPUs (AMD EPYC)."]}}